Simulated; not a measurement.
{"formula": "Sc8CuGa2", "space_group": "C2/m", "property": "altermagnetism and spin splitting", "method": {"name": "r²SCAN", "program": "dft", "known_error": "Its classing of a given order agreed with a second analysis for all 137 antiferromagnets in our tests, so it is as sure as the calculated order and structure."}, "caution": "The crystal's structure or ground state is in some doubt; see the notes after the results.", "values": {"is_altermagnet": false, "largest_spin_moment_within_a_sphere_μB": 0.21}, "structure": {"cell": {"a": 16.936, "b": 4.611, "c": 6.195, "beta": 104.79}, "sites": [["Sc", "4i", 0.0918, 0, 0.4598], ["Sc", "4i", 0.1553, 0, 0.9728], ["Sc", "4i", 0.2921, 0, 0.6923], ["Sc", "4i", 0.4779, 0, 0.2212], ["Cu", "2a", 0, 0, 0], ["Ga", "4i", 0.3152, 0, 0.2624]], "relaxed_in": "r²SCAN", "starting_structure": "a calculated one from the Alexandria database"}, "ground_state": {"method": "r²SCAN", "program": "dft", "energy_above_hull_meV_per_atom": 68, "magnetic_order": "antiferromagnetic", "kind_of_order_is_decided_in_this_method": false}, "notes_on_the_results": {"notes": ["In the calculated order, spins are parallel out to 3.23 Å, and opposed in all of the Sc1–Sc1 pairs at 3.27 Å and in none of the Sc1–Sc3 pairs at 3.32 Å. An element's sites are numbered as they come in the structure. The real crystal's pattern can be another.", "It isn't an altermagnet, since a translation takes one spin's atoms to the other's, which makes the two spins' bands the same at every k-point. None of the orders that were searched is one.", "The remaining notes are on the crystal's structure and ground state.", "The magnetic order is undecided, since the lowest states are too close to rank with confidence. DFT often gives a metal weak moments that the real one lacks, so this one's may not be real."]}}